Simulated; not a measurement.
{"formula": "SrCu2As2", "space_group": "I4/mmm", "property": "shifts of the vibrations at Γ with pressure", "method": {"name": "harmonic modes at Γ, from force constants by perturbation theory in r²SCAN, in cells with 2% less and more volume, with the shape and atoms relaxed", "program": "The DFT code, with our own scripts for the modes and their slopes", "known_error": "In our only test on a metal, Sb, the slope was nearly twice the measured one, while in 14 insulators without moments, half of 62 measured slopes, all under 10 cm⁻¹ per GPa, were met within 0.4."}, "notes": ["A Grüneisen parameter is −d ln ν/d ln V, and a slope is that times the frequency over the bulk modulus, both at zero pressure and 0 K.", "A line whose frequency is imaginary or zero is given no shift.", "In our tests, two codes' Grüneisen parameters differed by up to 0.15 for lines above 170 cm⁻¹, and mostly by up to 0.4 for those from 90 to 150, and none under 90 was compared. For a line near 90 cm⁻¹ that pressure softens fast, they were −5.9 and −4.4.", "A negative frequency is an imaginary one.", "The k-points can move a metal's low modes far: in our tests a denser mesh raised one by half in one metal, and made a large imaginary one real in another.", "Wavevectors q are in the reciprocal axes of the conventional cell.", "The remaining notes are on the crystal's structure and ground state.", "A real form can lie above another if it is made at high pressure or temperature. DFT can also misrank two forms, as r²SCAN puts rutile above anatase, and hcp Co above bcc."], "caution": "Some of these results are doubtful; see the notes after them.", "values": {"highest_mode_slope_cm-1_per_GPa": null, "highest_mode_gruneisen_parameter": null, "least_gruneisen_parameter_of_modes_from_50_cm-1": null, "modes": [{"frequency_cm-1": -26, "symmetry": "Eg", "allowed_in": "Raman", "gruneisen_parameter": null, "slope_cm-1_per_GPa": null, "kinetic_energy_and_motion": "Cu 58%, As 42%"}, {"frequency_cm-1": 114, "symmetry": "Eu", "allowed_in": "infrared", "gruneisen_parameter": null, "slope_cm-1_per_GPa": null, "kinetic_energy_and_motion": "Sr 69%, Cu 30%"}, {"frequency_cm-1": 116, "symmetry": "A2u", "allowed_in": "infrared", "gruneisen_parameter": null, "slope_cm-1_per_GPa": null, "kinetic_energy_and_motion": "Sr 68%, As 31%"}, {"frequency_cm-1": 122, "symmetry": "B1g", "allowed_in": "Raman", "gruneisen_parameter": null, "slope_cm-1_per_GPa": null, "kinetic_energy_and_motion": "Cu 100%"}, {"frequency_cm-1": 167, "symmetry": "A2u", "allowed_in": "infrared", "gruneisen_parameter": null, "slope_cm-1_per_GPa": null, "kinetic_energy_and_motion": "Cu 65%, As 28%; stretches Cu–As"}, {"frequency_cm-1": 169, "symmetry": "A1g", "allowed_in": "Raman", "gruneisen_parameter": null, "slope_cm-1_per_GPa": null, "kinetic_energy_and_motion": "As 100%"}, {"frequency_cm-1": 175, "symmetry": "Eu", "allowed_in": "infrared", "gruneisen_parameter": null, "slope_cm-1_per_GPa": null, "kinetic_energy_and_motion": "As 57%, Cu 35%; stretches Cu–As"}, {"frequency_cm-1": 193, "symmetry": "Eg", "allowed_in": "Raman", "gruneisen_parameter": null, "slope_cm-1_per_GPa": null, "kinetic_energy_and_motion": "As 58%, Cu 42%; stretches Cu–As"}], "bulk_modulus_GPa": 71, "percent_change_of_axes_for_1_percent_of_volume": {"a": 0.21, "c": 0.58}}, "structure": {"cell": {"a": 4.18, "c": 10.861}, "sites": [["Sr", "2a", 0, 0, 0], ["Cu", "4d", 0, 0.5, 0.25], ["As", "4e", 0, 0, 0.3699]], "relaxed_in": "r²SCAN", "starting_structure": "a calculated one from the Materials Project"}, "ground_state": {"method": "r²SCAN", "program": "dft", "energy_above_hull_meV_per_atom": 11, "magnetic_order": "none"}, "notes_on_the_results": {"notes": ["In frozen waves, with the same functional and other k-points, the mode nearest to the one at 26i cm⁻¹ lies at 42i, so that frequency is doubtful.", "If it's really a metal, free electrons largely hide the infrared lines.", "An imaginary frequency means that in r²SCAN the crystal would distort along that vibration. Moving the atoms along the vibration at 26i cm⁻¹ would lower the space group to C2/m, or further, depending on how its components are combined.", "No shift counts as a value, since the structure is unstable as calculated.", "Its harmonic spectrum, by frozen waves, has a mode of 44i cm⁻¹ at the zone-boundary point q = (0, 0, 1), so the crystal may distort at 0 K, and all of this is for the undistorted structure.", "The remaining notes are on the crystal's structure and ground state.", "The crystal lies 11 meV per atom above another structure of this formula, one built by analogy with a form of SrCu₂Sb₂, in space group P4/nmm."]}, "run_times": {"this_property": ["r²SCAN relaxation in a fixed cell, 7 runs (5 atoms, 864 k-points): from 11 s (1 step) to 15 s (3 steps) on 4 vCPUs (AMD EPYC), summing to 95 s.", "r²SCAN DFPT Γ-point phonons with their ground state, 3 runs (5 atoms, 864 k-points): 2.1 to 2.4 min each on 16 vCPUs (AMD EPYC), summing to 6.8 min.", "Together these used 1.9 vCPU-hours."]}}